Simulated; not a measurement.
{"title": "A matched pair for the selective deposition of Mo: Mo(CO)₆, with EtI as the inhibitor, on W(110) and on Si₃N₄", "precursor": "Mo(CO)₆ [hexacarbonylmolybdenum]", "inhibitor": "EtI [iodoethane]", "series": ["Selective deposition: each precursor, after EtI [iodoethane], on two surfaces. The first is bare W(110), and the second is amorphous Si₃N₄ with 4.3 NH₂ and 4.3 NH per nm²", "Selective deposition: Mo(CO)₆ [hexacarbonylmolybdenum], after each inhibitor, on two surfaces. The first is bare W(110), and the second is amorphous Si₃N₄ with 4.3 NH₂ and 4.3 NH per nm²"], "method": "Plane-wave PAW DFT, on periodic slabs. Learned potentials quenched any glass and proposed the poses and paths, and r²SCAN+rVV10 refined the lowest, so it gives the structures, bond lengths and charges. The other functionals' energies are single points on those structures, with hybrids only where the slab has a gap. A lower pose or path may exist, and only a few sorts of first reaction were searched. On a layer those were up to three sorts at what is left of the surface, and one attack on the inhibitor.", "known_errors": "Such calculations failed our test of whether they predict a measured selectivity. A kinetic rule, which we fixed beforehand, turned their energies into a call of growth on one surface, on the other, or with no selectivity. It was right for 22 of 50 published cases (44%), where always saying “no selectivity” is right for 25. Of the 25 selective cases it got 6 and had 3 backwards, and it called 9 of the other 25 selective. Where all the functionals agreed it was right for 19 of 38. On 24 further cases it got 11, as does that same guess. This tests the slabs, the energies and that rule together, and says nothing of any one energy's accuracy. The simpler comparisons of rates that are given here weren't tested themselves, and neither they nor the methods' agreement should be read as a forecast of whether or where a film grows. Each surface is one small, ideal patch, which is taken to stay as it is. A rate is that of the most reactive site that was found, however scarce, so a face with few such sites can seem as reactive as one with many. Steps, grain boundaries, dirt, later reactions, the precursor's decomposition in the gas and the growth of nuclei are left out, so a ratio of first steps' rates isn't a film's selectivity. This method's transition states missed our check against measurements: r²SCAN+rVV10 put 18 of 19, mostly of small molecules on silicon and metals, lower against the gas than experiments do, and was off by 0.38 eV on average (76% of their mean size, or 3.7 decades in a rate at 250 °C), and rev-vdW-DF2 by 0.30 eV (59%). A second check judged r²SCAN+rVV10's mean errors by pass marks that we fixed beforehand. Its measurements are mostly of small molecules, and its desorptions mostly of weakly bound ones, near 200 K. The 55 free-energy barriers to desorption from metals were 22% off, mostly too high, which passes, but is no better than guessing one value for all (rev-vdW-DF2 was 30% off, mostly too low, and misses). Without Au and Ag r²SCAN+rVV10's error is 32%, which would miss. The 31 on bare oxides and graphite were 18% off, which passes (rev-vdW-DF2 was 29% off, and misses). The 20 prefactors of desorption were 1.5 decades off, mostly too high, which only just passes, but is no better than guessing one value for all. The 16 free-energy barriers to a first reaction on metals were 26% off, mostly too low, which misses (rev-vdW-DF2 was 26% off, mostly too low, and misses). The 14 free-energy barriers to a layer's decomposition on metals were 51% off, mostly too high, which misses, and is no better than guessing one value for all (rev-vdW-DF2 was 50% off, and misses). The worst was four times too high, in a perfect layer that left its fragments no free site, and 3 more layers gave no value. The 10 chances that a precursor reacts at a collision were 4.2 decades off, too high in 8, which misses, and is no better than guessing one value for all (rev-vdW-DF2 was 4.0 decades off, too high in 8, and misses). About half of those references are our estimates from the dose that saturates a face, whereas the calculation is for its best site. The 12 chances that H₂ or CH₄ reacts at a collision with a metal were 1.6 decades off, too high in 12, which passes (rev-vdW-DF2 was 1.0 decades off, too high in 10, and passes). The 43 full layers' densities were 27% off, which misses. On metals the outcome was right for 42 of 43 molecules that react on heating, and 18 of 27 that leave whole, which misses. Another 5 of its slowest cases hadn't ended. No rate was checked for a precursor of Mo, Ru or Hf, on a native oxide, or for any precursor on a layer. The Si₃N₄ slab isn't in its lowest form. The values here count from the slab as it was prepared, unless they say otherwise.", "definitions": "Energies are electronic ones, in eV, with no zero-point term. A binding energy, a top and a reaction energy count from the surface and the molecule apart, and are negative where they lie lower. A reaction's top is its highest saddle, or what stands in for one, and its products may lie higher still. Its barrier is that top above the whole molecule's bound state, as it's given. No barrier was searched between that state and the gas or a path's start, so the desorption barrier is taken as the binding's size. A reaction's values are those of the site where its path was followed, and its product may lie lower at another. A table of the fastest reaction's rates takes each method's own fastest at each temperature. But on a layer each reaction's way in from the gas was followed too, and gives the top where it's the harder step. A star marks what is bound to the surface, and ·H a molecule or ligand that has taken up a hydrogen.", "rates": {"about": "Rates are by transition-state theory, from each named method's energies on r²SCAN+rVV10's structures, with a value for each temperature. The spread is the range of the methods' logarithms. rev-vdW-DF2 and optB88-vdW are close kin, so their agreement shows little. Gases are ideal, with their translation, rigid rotation, symmetry number and spin. Calculated vibrations are r²SCAN+rVV10's harmonic ones, of the whole molecule and of the surface's light atoms that it engages. A small imaginary one counts as real, and any under 50 cm⁻¹ is raised to that. Estimated vibrations come from a rule of ours, which turns a gas's rigid motions into soft vibrations and is fitted to calculated ones, so their prefactors are only typical ones. On 919 calculated states, most of them outside that fit, it misses the free energy's thermal part by 12% on average (about 13-fold in a rate at 280 °C), and by far more with bulky ligands, so it's shifted to match a like calculated state where there is one. For a bulky precursor that is bonded or reacting on an insulator's layer, that shift instead comes from fits of ours to how tightly its structure is held, made on about 4,000 calculated states. With each face left out in turn, they miss those states' thermal part by 5% on average (about threefold in a rate at 250 °C). They're less sure in the most crowded states, and at a top that is no saddle. On a conductor's layer the same fits are used, and are less sure, since they were made on insulators. They're corrected there by half of their mean miss on the clean face, for that precursor or else for others. Every site is taken to cover 0.2 nm², to match the calculated one, to ignore its neighbours and to trap each molecule that strikes it while it's empty. Desorption follows from that by detailed balance. “At once” marks a constant over kT/h, about 10¹³ s⁻¹, where this theory fails and no spread is given. A reaction's rate is how fast an unreacted site is converted for good, if that were its only reaction. A product can fall back until its by-product leaves, or until a further step uses it up, which is assumed to take a second. Only the time that a site spends unreacted is counted, so a rate can exceed that step's. A reaction with no barrier, whose product lies below the bound molecule, is taken straight from the gas, with no wait as that molecule, so its rate is an upper limit. An H atom that splits off an arriving molecule on a metal is assumed not to return. The rate includes the wait for a molecule, so it can't exceed the collisions, and methods that all reach that limit may still differ on the barrier. Tunnelling, other conformers and a weakly bound molecule's free gliding are left out, so the spread isn't the whole error. These are single steps on an ideal face, and not rates of growth.", "celsius": [150, 250, 350], "pressures_Pa": {"precursor": 10, "inhibitor": 100}}, "surfaces": {"W(110)": {"is": "bare W(110)", "work_function_eV": {"r²SCAN+rVV10": 4.99}}, "Si₃N₄": {"is": "amorphous Si₃N₄ with 4.3 NH₂ and 4.3 NH per nm²", "note": "This is one patch of 1.2 nm² of one glass, whose sites differ from each other and from other patches'. Its top has tetrahedra that share an edge, which may be unusually reactive.", "slab's_band_edges_from_the_vacuum_eV": {"r²SCAN+rVV10": {"highest_filled": -4.53, "lowest_empty": -0.76}, "HSE06-D3(BJ)": {"highest_filled": -5.15, "lowest_empty": -0.75}}}}, "precursor_on_the_clean_surfaces": {"W(110)": {"doubts": ["Some of these results are doubtful; see the notes after them."], "whole_molecule": {"held_by": "8 bonds between its C and the face's W, 4 bonds between its Mo and the face's W and 4 bonds between its O and the face's W", "shortest_distances_Å": {"its C to the face's W": 2.01, "its Mo to the face's W": 2.74, "its O to the face's W": 2.05}, "its_most_stretched_bond": "Mo–C, by 27%", "bader_charge_of_the_bound_molecule_e": -3.26, "binding_energy_eV": {"r²SCAN+rVV10": -5.52, "rev-vdW-DF2": -4.76, "optB88-vdW": -4.43, "spread": "1.09 eV (20%)"}, "vibrations": "calculated", "desorption": {"log10_prefactor_per_second_at_250_C": 19.9, "log10_rate_constant_per_second": {"r²SCAN+rVV10": [-46.4, -33.7, -25.1], "rev-vdW-DF2": [-37.3, -26.3, -18.9], "optB88-vdW": [-33.3, -23.1, -16.2], "spread": [13.1, 10.6, 8.9]}}}, "fastest_reaction_by_r²SCAN+rVV10_at_250_C": {"equation": "Mo(CO)₆ → Mo(CO)₅* + CO*", "doubts": ["Some of these results are doubtful; see the notes after them."], "sort": "scission of its Mo–CO bond", "lengths_at_its_top_Å": {"Mo–C, parting": 2.58}, "bader_charge_of_the_gas's_atoms_at_its_end_e": -3.26, "reaction_energy_eV": {"r²SCAN+rVV10": -6.22, "rev-vdW-DF2": -5.41, "optB88-vdW": -5.06, "spread": "1.16 eV (19%)"}, "vibrations": "calculated and estimated", "notes_on_the_results": {"doubts": ["A constrained structure stands in for its transition state, so its rate is rough.", "Its reaction energy is that of a lower form of the product, to which no way was calculated."]}}, "notes_on_the_results": {"doubts": ["The bound molecule has a bond far longer than in the gas (Mo–C, by 27%), so it's only loosely called whole."]}}, "Si₃N₄": {"whole_molecule": {"held_by": "1 hydrogen bond between its O and the face's H", "shortest_distances_Å": {"its O to the face's H": 2.25}, "bader_charge_of_the_bound_molecule_e": -0.04, "binding_energy_eV": {"r²SCAN+rVV10": -0.55, "rev-vdW-DF2": -0.41, "optB88-vdW": -0.62, "HSE06-D3(BJ)": -0.67, "ωB97M-V": -0.6, "spread": "0.26 eV (47%)"}, "vibrations": "calculated", "desorption": {"log10_prefactor_per_second_at_250_C": 16.8, "log10_rate_constant_per_second": {"r²SCAN+rVV10": [11.6, 12.6, "at once"], "rev-vdW-DF2": ["at once", "at once", "at once"], "optB88-vdW": [10.7, 11.9, 12.7], "HSE06-D3(BJ)": [10.1, 11.4, 12.3], "ωB97M-V": [10.9, 12.1, 12.8]}}}, "fastest_reaction_by_r²SCAN+rVV10_at_250_C": {"equation": "Mo(CO)₆ → Mo(CO)₅* + CO", "sort": "loss of its CO to the gas", "lengths_at_its_top_Å": {"Mo–C, parting": 2.66, "Mo–N, forming": 2.89}, "reaction_energy_with_the_by_product_in_the_gas_eV": {"r²SCAN+rVV10": -0.04, "rev-vdW-DF2": 0.04, "optB88-vdW": -0.15, "HSE06-D3(BJ)": -0.2, "ωB97M-V": -0.19, "spread": "0.24 eV"}, "desorption_barrier_of_the_by_product_eV": {"r²SCAN+rVV10": 0.32, "rev-vdW-DF2": 0.29, "optB88-vdW": 0.37, "HSE06-D3(BJ)": 0.35, "ωB97M-V": 0.32, "spread": "0.08 eV (25%)"}, "vibrations": "calculated", "log10_prefactor_per_second_at_250_C": 12.6}, "other_reactions": [{"equation": "Mo(CO)₆ → MoC₆O₆(NH₂)*, with what it took from the face in brackets", "doubts": ["Some of these results are doubtful; see the notes after them."], "r²SCAN+rVV10": {"reaction_energy_eV": -0.6}, "notes_on_the_results": {"doubts": ["Its reaction energy is that of a lower form of the product, to which no way was calculated."]}}]}}, "inhibitor_on_the_clean_surfaces": {"W(110)": {"whole_molecule": {"held_by": "2 bonds between its I and the face's W", "shortest_distances_Å": {"its I to the face's W": 2.81}, "its_most_stretched_bond": "C–I, by 4%", "bader_charge_of_the_bound_molecule_e": -0.06, "binding_energy_eV": {"r²SCAN+rVV10": -1.55, "rev-vdW-DF2": -1.33, "optB88-vdW": -1.3, "spread": "0.25 eV (16%)"}, "vibrations": "calculated", "desorption": {"log10_prefactor_per_second_at_250_C": 16.3, "log10_rate_constant_per_second": {"r²SCAN+rVV10": [-1.2, 2.2, 4.4], "rev-vdW-DF2": [1.4, 4.3, 6.2], "optB88-vdW": [1.8, 4.6, 6.5], "spread": [3.0, 2.4, 2.1]}}}, "fastest_reaction_by_r²SCAN+rVV10_at_250_C": {"equation": "EtI → C₂H₅* + I*", "sort": "a reaction in which its C–I bond parts", "lengths_at_its_top_Å": {"C–I, parting": 2.63}, "bader_charge_of_the_gas's_atoms_at_its_end_e": -1.0, "reaction_energy_eV": {"r²SCAN+rVV10": -3.79, "rev-vdW-DF2": -3.28, "optB88-vdW": -3.1, "spread": "0.69 eV (18%)"}, "vibrations": "calculated and estimated", "log10_prefactor_per_second_at_250_C": 13.6}, "other_reactions": [{"equation": "EtI → C₂H₄* + I* + H*, in which further bonds part too (one of its paths)", "r²SCAN+rVV10": {"reaction_energy_eV": -4.61}, "notes_on_the_results": {"doubts": ["Bonds other than its own changed too, and the energies include that."]}}, {"equation": "EtI → C₂H₄* + I* + H*, in which further bonds part too (one of its paths)", "r²SCAN+rVV10": {"reaction_energy_eV": -4.61}, "notes_on_the_results": {"doubts": ["Bonds other than its own changed too, and the energies include that."]}}]}, "Si₃N₄": {"whole_molecule": {"held_by": "no bond or hydrogen bond, going by distances", "shortest_distances_Å": {"its I to the face's H": 2.89}, "bader_charge_of_the_bound_molecule_e": -0.01, "binding_energy_eV": {"r²SCAN+rVV10": -0.6, "rev-vdW-DF2": -0.52, "optB88-vdW": -0.65, "HSE06-D3(BJ)": -0.71, "ωB97M-V": -0.62, "spread": "0.19 eV (32%)"}, "vibrations": "calculated", "desorption": {"log10_prefactor_per_second_at_250_C": 16.4, "log10_rate_constant_per_second": {"r²SCAN+rVV10": [10.5, 11.7, 12.4], "rev-vdW-DF2": [11.4, 12.4, 13.0], "optB88-vdW": [9.9, 11.1, 12.0], "HSE06-D3(BJ)": [9.2, 10.6, 11.5], "ωB97M-V": [10.2, 11.4, 12.2], "spread": [2.2, 1.8, 1.5]}}}, "fastest_reaction_by_r²SCAN+rVV10_at_250_C": {"equation": "N–H* + EtI → N–C₂H₅* + HI", "sort": "exchange of its I with the face's N–H", "lengths_at_its_top_Å": {"N–H, parting": 1.01, "C–I, parting": 2.81, "H–I, forming": 2.98, "C–N, forming": 2.2}, "reaction_energy_with_the_by_product_in_the_gas_eV": {"r²SCAN+rVV10": 0.26, "rev-vdW-DF2": 0.22, "optB88-vdW": 0.2, "HSE06-D3(BJ)": 0.2, "ωB97M-V": 0.18, "spread": "0.08 eV (31%)"}, "vibrations": "calculated", "log10_prefactor_per_second_at_250_C": 12.7}}}, "inhibitor_layers": {"W(110)": {"form": "a layer of C₂H₄ and I from EtI, held by C–W bonds (EtI → C₂H₄* + I* + ½ H₂)", "doubts": ["Some of these results are doubtful; see the notes after them."], "molecules_in_the_cell": 4, "molecules_per_nm2": 2.7, "height_Å": 2.7, "bonds_to_the_face_of_its_largest_fragment": {"C–W": {"for_each_molecule": 4.0, "mean_Å": 2.34}}, "share_of_the_face_hidden_from_above": 0.81, "widest_opening_from_above_Å": 1.7, "widest_opening_with_one_missing_Å": 4.5, "energy_of_adding_the_first_eV": {"r²SCAN+rVV10": -3.46, "rev-vdW-DF2": -3.06, "optB88-vdW": -2.9, "spread": "0.56 eV (16%)"}, "notes_on_the_results": {"doubts": ["A lone molecule's first product reacted further as DFT relaxed it, and the layer is of what it became. In a crowded layer that might not happen."]}}, "Si₃N₄": {"form": "a layer of C₂H₅ from EtI, held by C–N bonds, in place of some of the face's H (EtI + H* → C₂H₅* + HI)", "molecules_in_the_cell": 6, "molecules_per_nm2": 5.2, "height_Å": 2.8, "bonds_to_the_face": {"C–N": {"for_each_molecule": 1.0, "mean_Å": 1.46}}, "share_of_the_face_hidden_from_above": 0.79, "widest_opening_from_above_Å": 2.7, "widest_opening_with_one_missing_Å": 3.1, "face's_protons_left_in_the_cell": {"N–H": 9}, "energy_of_adding_the_first_eV": {"r²SCAN+rVV10": 0.18, "rev-vdW-DF2": 0.14, "optB88-vdW": 0.08, "HSE06-D3(BJ)": 0.11, "ωB97M-V": 0.08, "spread": "0.10 eV (56%)"}, "notes_on_the_results": {"doubts": ["By r²SCAN+rVV10 this form wouldn't be taken up in 100 s at 100 Pa and then stay for a second, between 100 and 300 °C, so the layer may not form.", "At 200 °C, with the inhibitor at 100 Pa and what it gives off at 0.1 Pa, this layer's free energy is about 0.3 eV a cell above that of a layer of 1 molecule, by r²SCAN+rVV10 and a lone molecule's thermal terms. So it would fill only with more of the inhibitor, or less of that gas."]}}}, "precursor_on_a_full_layer": {"W(110)": {"not_searched": ["No attack on the inhibitor was searched, since none of the usual sorts suits it and this precursor."], "whole_molecule": {"held_by": "no bond or hydrogen bond, going by distances", "shortest_distances_Å": {"its O to an inhibitor's H": 2.49}, "height_of_its_Mo_above_the_undisturbed_layer's_highest_heavy_atom_Å": 3.9, "bader_charge_of_the_bound_molecule_e": -0.04, "binding_energy_eV": {"r²SCAN+rVV10": -0.46, "rev-vdW-DF2": -0.37, "optB88-vdW": -0.54, "spread": "0.17 eV (37%)"}, "vibrations": "estimated", "desorption": {"log10_rate_constant_per_second": {"r²SCAN+rVV10": [12.2, "at once", "at once"], "rev-vdW-DF2": ["at once", "at once", "at once"], "optB88-vdW": [11.4, 12.3, 13.0]}}}}, "Si₃N₄": "It wasn't calculated, since this layer isn't shown to stay at any of these temperatures, by any of the methods."}, "precursor_on_a_layer_with_one_molecule_missing": {"W(110)": {"not_searched": ["No further reaction was searched, since in the learned potential the precursor reacts freely with the face itself."], "whole_molecule": {"held_by": "bonding of its O to the face's W", "shortest_distances_Å": {"its O to the face's W": 2.21}, "height_of_its_Mo_above_the_undisturbed_layer's_highest_heavy_atom_Å": 3.0, "bader_charge_of_the_bound_molecule_e": -0.21, "binding_energy_eV": {"r²SCAN+rVV10": -0.65, "rev-vdW-DF2": -0.49, "optB88-vdW": -0.67, "spread": "0.18 eV (28%)"}, "vibrations": "estimated", "desorption": {"log10_prefactor_per_second_at_250_C": 16.9, "log10_rate_constant_per_second": {"r²SCAN+rVV10": [9.6, 11.0, 11.9], "rev-vdW-DF2": [11.4, 12.5, "at once"], "optB88-vdW": [9.3, 10.8, 11.7], "spread": [2.1, 1.7, null]}}}, "fastest_reaction_by_r²SCAN+rVV10_at_250_C": {"equation": "Mo(CO)₆ → Mo(CO)₅* + CO*", "doubts": ["Some of these results are doubtful; see the notes after them."], "sort": "scission of its Mo–CO bond", "reaction_energy_eV": {"r²SCAN+rVV10": -4.18, "rev-vdW-DF2": -3.61, "optB88-vdW": -3.44, "spread": "0.74 eV (18%)"}, "vibrations": "estimated", "notes_on_the_results": {"doubts": ["No barrier was found on the path to its product, so its rate is an upper limit.", "That nothing hinders its way from the gas is the learned potential's finding alone.", "The search met a form of the layer that lies 0.28 eV below the one that it was given, and its energies count from that.", "The search moved inhibitors by up to 2.7 Å across the face, and the energies include that. No barrier to those moves was calculated, so the layer may block more than this shows.", "Other bonds changed too, or an inhibitor was pushed up, and the energies include that."]}}, "notes_on_the_results": {"doubts": ["The search met a form of the layer that lies 0.28 eV below the one that it was given, and its energies count from that."]}}, "Si₃N₄": "It wasn't calculated, since this layer isn't shown to stay at any of these temperatures, by any of the methods."}, "comparison": {"about": "These are calculated steps on ideal slabs, and no forecast of whether or where a film grows, even where the methods agree. A rule that we built on such steps called 22 of 50 published cases of selective deposition rightly (44%), where always saying “no selectivity” gets 25. What follows comes from the same states as the rates above. The precursor's uptake is how often an empty site gains it for at least a second. Where the bound molecule stays that long, every collision is assumed to count, less any that a calculated saddle before that state turns back. Otherwise it's the collisions times the chance of its likeliest reaction that leaves its central atom there. It has a range where a product can fall back or carry that atom off, or where the whole molecule, if it ignored its neighbours, would fill most sites but leaves within a second, as the further step that uses that state up takes a second or no time. Where r²SCAN+rVV10 has a by-product leave within that second, its calculated exit is the further step, and gives no range. By our own criterion the inhibitor stays where a lone molecule takes the layer's form within 100 s at 100 Pa, and then can't return to the gas within a second. A form that loses an H to a metal, or an acidic one to a bare metallic nitride's N or a metal's adsorbed O (whose hop to the metal is assumed), stays instead unless it's over 0.2 eV uphill in free energy, with that H adsorbed or gone as H₂ at 0.1 Pa, and always where we lack the H's energy. The layer is then taken to be complete, unless heat removes one of its molecules, or takes one over the top of a scission on a metal (other than a β hydrogen's), within a second, which may only thin it, and the precursor then has no rate. Nor has it where a form that wouldn't last crosses such a top, or loses one of two fragments other than H, sooner than it returns to the gas. Otherwise, where no form stays the surface is taken to be clean, though a few molecules may still break there, and where only another form does, whose layer wasn't calculated, the precursor has no rate. A layer is full by our own cut-off on what a further molecule gains, and a missing molecule's site is as it was before the inhibitor came. Further bonds, cross-links and reactions of a molecule's leftover ligands are left out, and only a few sorts of loss were searched. A form that has given off a by-product is assumed not to return, though on a hydroxylated oxide it might, by taking a neighbouring OH's proton.", "the_inhibitor's_fate": {"W(110)": {"note": "These leave out its decomposition, which has no calculated rate.", "r²SCAN+rVV10": ["stays as fragments unless it decomposes", "stays as fragments unless it decomposes", "stays as fragments unless it decomposes"], "rev-vdW-DF2": ["stays as fragments unless it decomposes", "stays as fragments unless it decomposes", "stays as fragments unless it decomposes"], "optB88-vdW": ["stays as fragments unless it decomposes", "stays as fragments unless it decomposes", "stays as fragments unless it decomposes"]}, "Si₃N₄": {"r²SCAN+rVV10": ["reacts too slowly to stay", "reacts too slowly to stay", "reacts too slowly to stay"], "rev-vdW-DF2": ["reacts too slowly to stay", "reacts too slowly to stay", "reacts too slowly to stay"], "optB88-vdW": ["reacts too slowly to stay", "reacts too slowly to stay", "reacts too slowly to stay"], "HSE06-D3(BJ)": ["reacts too slowly to stay", "reacts too slowly to stay", "reacts too slowly to stay"], "ωB97M-V": ["reacts too slowly to stay", "reacts too slowly to stay", "reacts too slowly to stay"]}}, "log10_of_the_precursor's_uptake_on_W(110)_over_that_on_Si₃N₄": {"without the inhibitor": {"r²SCAN+rVV10": [11.8, 10.3, 9.3], "rev-vdW-DF2": [13.2, 11.5, 10.3], "optB88-vdW": [10.4, 9.2, 8.4], "spread": [2.8, 2.3, 1.9]}}, "at_250_C": {"the inhibitor": "By r²SCAN+rVV10, on W(110) the inhibitor stays as fragments unless it decomposes, and on Si₃N₄ it reacts too slowly to stay. On W(110) the layer is of what a lone molecule went on to become (EtI → C₂H₄* + I* + ½ H₂) after scission of its C–I bond, which might not happen in a crowd. On W(110) no rate is given for the layer's loss by heat or H₂.", "without the inhibitor": "By r²SCAN+rVV10, on W(110) the precursor binds by 5.5 eV and stays, and is assumed to be taken up at every collision, which is an upper limit, as any barrier on its way in is left out. On W(110) its bound state already has a bond far longer than in the gas, and so is partly reacted. On Si₃N₄ the precursor is taken up by reacting (Mo(CO)₆ → Mo(CO)₅* + CO), at about 10^-6 s⁻¹. Its calculated uptake is at least tenfold faster on W(110) by all 3 methods."}}, "run_times": {"about": "Measured hours of all the calculations that this pair draws on, most of which other records share. A card is a GPU.", "programs": ["dft", "dft", "PET-MAD-S 1.6.0", "simple-dftd3 1.7"], "r²SCAN+rVV10": {"core_hours": 978.78}, "rev-vdW-DF2": {"core_hours": 86.54}, "optB88-vdW": {"core_hours": 74.45}, "HSE06-D3(BJ)": {"core_hours": 9.94, "card_hours": 0.05}, "ωB97M-V": {"core_hours": 28.33, "card_hours": 0.09}, "searches, and other runs": {"core_hours": 264.96, "card_hours": 0.17}}}